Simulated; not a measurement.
{"formula": "CsFe3(SeO3)2F6", "space_group": "P-3m1", "property": "surface energy and band edges", "of": {"face": "(1 0 -1 3)", "terminations": ["F (out of FeF), with Cs at 0.42 Å, 2 O at 0.56 Å, Fe (out of FeF) at 0.89 Å and 2 F at 1.42 Å beneath it as cut", "F (out of FeF), with 2 O at 0.56 Å, Fe (out of FeF) at 0.89 Å and 2 F at 1.42 Å beneath it as cut"]}, "method": {"name": "r²SCAN+U (U = 2.5 eV on Fe) on a slab", "program": "dft"}, "notes": ["The cut isn't flat, but goes round some atoms.", "The cut breaks 10.3 Cs–O (3.34 Å), 2.1 Fe–F (2.01 Å) and 2.1 Fe–O (1.96 Å) bonds per nm², for the two new faces together.", "The slab's two sides differ, so its energy and stress are their means, and any pair of numbers is in the order of the terminations.", "With a U, the d or f electrons at a face may have several states, and no other was sought.", "The slab is bare and stoichiometric. A learned potential (PET-OMat) chose its cut.", "The remaining notes are on the crystal's structure and ground state.", "In our tests on oxides, the gap in r²SCAN with a U missed measured ones by 0.5 eV on average, and was about as often too wide as too narrow.", "r²SCAN+U can choose the wrong magnetic order, or give one to a crystal that really has none."], "caution": "Some of these results are doubtful; see the notes after them.", "structure": {"cell": {"a": 5.48, "c": 10.598}, "sites": [["Cs", "1a", 0, 0, 0], ["Fe", "1b", 0, 0, 0.5], ["Fe", "2d", "1/3", "2/3", 0.2775], ["Se", "2d", "1/3", "2/3", 0.7436], ["O", "6i", 0.4917, 0.5083, 0.8202], ["F", "6i", 0.1667, 0.8333, 0.3947]], "relaxed_in": "r²SCAN+U (U = 2.5 eV on Fe)", "starting_structure": "a calculated one from the Open Quantum Materials Database", "slab": {"atoms": 108, "thickness_A": 17.0, "surface_cell": {"a": 5.48, "b": 17.96, "gamma": 81.2}}}, "values": {"mean_surface_energy_J_per_m2": null, "ionisation_energy_eV": null, "electron_affinity_eV": null}, "ground_state": {"method": "r²SCAN+U", "program": "dft", "energy_above_hull_meV_per_atom": 0, "magnetic_order": "ferrimagnetic", "kind_of_order_is_decided_in_this_method": false}, "notes_on_the_results": {"notes": ["As cut, the slab has an electric field inside, from a polar cut or from charge that passes between its sides, and it wasn't relaxed. Another termination of this face needn't have one. Such a field tilts a slab's levels, and makes its energy depend on its thickness. So its figures are unreliable, and none is given as a value.", "The remaining notes are on the crystal's structure and ground state.", "The magnetic order is undecided, since the lowest states are too close to rank with confidence."], "on_the_method": {"known_error": "None applies, since it gives no value."}}, "run_times": {"this_property": ["The learned potential PET-OMat, first guess at the structure, which DFT may not use (18 atoms): 10 s on 4 vCPUs (AMD EPYC).", "The learned potential PET-OMat, screening and relaxations of candidate slabs, 5 runs: from 87 s (at most 96 atoms, 1 face) to 5.4 min (at most 96 atoms, 12 faces) on 16 vCPUs, summing to 15 min.", "r²SCAN+U relaxation in a fixed cell, 8 runs (spin-polarised, cell with vacuum): from 56 s (36 atoms, 6 k-points, 5 steps) to 7.8 min (144 atoms, 4 k-points, 8 steps) on 16 vCPUs (Intel Xeon), summing to 29 min.", "r²SCAN+U single point, 17 runs (spin-polarised): from 14 s (36 atoms, 36 k-points) to 17 min (108 atoms, 8 k-points, cell with vacuum) on 16 vCPUs, summing to 66 min.", "r²SCAN+U single point, 3 runs (18 atoms, spin-polarised): from 66 s (56 k-points) to 94 s (120 k-points) on 4 vCPUs (Intel Xeon), summing to 3.8 min.", "r²SCAN+U single point, 2 runs (108 atoms, 40 k-points, spin-polarised, cell with vacuum): 20 to 44 min each on 32 vCPUs (Intel Xeon).", "r²SCAN+U single point with band energies, 4 runs (spin-polarised, cell with vacuum): from 2.6 min (72 atoms, 12 k-points, bands at 18 k-points) to 15 min (144 atoms, 6 k-points, bands at 14 k-points) on 16 vCPUs (Intel Xeon), summing to 28 min.", "r²SCAN+U single point with band energies (18 atoms, 36 k-points, bands at 1 k-point, spin-polarised): 26 s on 4 vCPUs (Intel Xeon).", "HSE06 single point with band energies (18 atoms, 36 k-points, bands at 2 k-points, spin-polarised): 2.3 min on 16 vCPUs (Intel Xeon).", "HSE06 single point, 4 runs (spin-polarised, cell with vacuum): from 2.6 min (36 atoms, 6 k-points) to 24 min (90 atoms, 4 k-points) on 16 vCPUs (Intel Xeon), summing to 46 min.", "Together these used 84 vCPU-hours.", "These runs were for 6 cuts of its faces together."]}}